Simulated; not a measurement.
{"formula": "HgZnSeS", "space_group": "R3m", "property": "lattice thermal conductivity", "of": {"temperature_K": 600}, "method": {"name": "the phonons' Boltzmann equation with three-phonon, four-phonon and isotope scattering, and wave-like tunnelling between branches, on forces from r²SCAN+rVV10", "program": "The DFT code, phono3py 4.13 and FourPhonon 1.3, with our own scripts for the force constants", "known_error": "In our tests near 300 K, some in PBEsol, crystals that were too anharmonic for this method or had imaginary modes came out at 0.3 to 4 times the measured value."}, "notes": ["Hg and Zn are ordered here on sites with like surroundings, over which a real sample may mix them at random. The conductivity is the ordered model's. Scattering by disorder is left out, so the disordered alloy's may be several times lower, above all where it mixes unlike masses.", "Wavevectors q are in the reciprocal axes of the conventional cell.", "The values leave out spin–orbit coupling.", "The remaining notes are on the crystal's structure and ground state.", "Without spin–orbit coupling, a narrow gap in r²SCAN+rVV10 of a compound of Sb, Te, Hg or Tl can be too wide as well as too narrow."], "caution": "Some of these results are doubtful; see the notes after them.", "structure": {"cell": {"a": 4.069, "c": 20.016}, "sites": [["Hg", "3a", 0, 0, 0], ["Zn", "3a", 0, 0, 0.4971], ["Se", "3a", 0, 0, 0.8687], ["S", "3a", 0, 0, 0.3819]], "relaxed_in": "r²SCAN+rVV10", "starting_structure": "a calculated one from the Alexandria database"}, "values": {"conductivity_W_per_m_K": null}, "ground_state": {"method": "r²SCAN+rVV10", "program": "dft", "energy_above_hull_meV_per_atom": 84, "magnetic_order": "none"}, "notes_on_the_results": {"notes": ["The conductivity isn't settled, since in displacements as large as thermal motion's at 600 K the cubic forces are 33.5% of the harmonic ones, and we trust force constants of the lattice at rest only up to 30%. The fitted force constants give no imaginary phonon.", "Its phonons' widths are on average 14.5% of their frequencies, where we trust this perturbation theory only up to 8%. Without four-phonon scattering, whose calculated rates are unsure once they are so high, the mean width would be 6.8%. The solution itself came to 0.73 W/(m K), as a mean over directions. That and the figures below may be far off, and count as no values. In our tests, crystals that were too anharmonic mostly came out at 0.4 to 0.9 times their measured conductivities, but CuI at 4 times. The force constants were fitted to the forces in 150 randomly displaced supercells, with Born charges found by perturbation theory with r²SCAN.", "By direction, the solution came to 0.89 W/(m K) in the plane of a and b, and 0.42 along c.", "The heat capacity is 1.71 MJ/(m³ K). In displacements as large as classical thermal motion's, the cubic forces are 33% of the harmonic ones. The strongest bonds set that figure, which says little of a loosely held atom. Over all the modes, most of which carry little heat, the phonons' widths are on average 14.5% of their frequencies, and would be 6.8% without four-phonon scattering. Four-phonon collisions make 49% of the scattering of those that carry the heat.", "Half of the heat is carried by phonons below 67 cm⁻¹, and nine tenths below 113, in a spectrum that reaches 329 and whose widest gap runs from 156 to 180. Half is carried by free paths of over 3.8 nm, in modes that hold 2.4% of the heat capacity. Half is carried by phonons that are faster than 1.7 km/s, and half by those that live longer than 1.9 ps. These medians follow whichever modes still carry the heat, so more scattering can raise them. Those figures are of the mean over directions. In the worst one, half of the heat is carried by modes that hold 0.18% of the heat capacity, and the carriers' velocities have a median component that way of 1.3 km/s, and their lifetimes a median of 4.0 ps. In the best, those are 2.0%, 1.4 km/s and 1.9 ps.", "By frequency, in steps of 20 cm⁻¹ from zero, the shares of the heat are 19, 11, 12, 26, 15, 9, 1, 1, 0 and 0%, with 5% above 200. By branch, counted from the lowest at each wavevector, the first 6 carry 6, 16, 12, 21, 38 and 2%, and the other 6 together 5%.", "These are the 8 modes with the largest shares of the heat on this mesh of 3,249 wavevectors, each with its number of equivalent wavevectors, its frequency, speed and lifetime, and their joint share: branch 2 at q = (1/19, 0, 0), ×6, 9 cm⁻¹, 2.0 km/s, 58 ps, 5.1%; branch 3 at q = (1/19, 0, 0), ×6, 19 cm⁻¹, 3.6 km/s, 10 ps, 3.0%; branch 3 at q = (0, 0, 1/3), ×2, 23 cm⁻¹, 4.0 km/s, 9.2 ps, 1.5%; branch 2 at q = (0, 1/19, 1/3), ×6, 16 cm⁻¹, 2.1 km/s, 12 ps, 1.3%; branch 2 at q = (1/19, 0, 1/3), ×6, 12 cm⁻¹, 1.6 km/s, 22 ps, 1.2%; branch 2 at q = (2/19, 0, 0), ×6, 17 cm⁻¹, 1.8 km/s, 17 ps, 1.0%; branch 3 at q = (1/19, 0, 1/3), ×6, 26 cm⁻¹, 3.3 km/s, 4.0 ps, 1.0%; branch 1 at q = (1/19, 0, 0), ×6, 8 cm⁻¹, 1.5 km/s, 19 ps, 0.9%. The modes nearest Γ also stand for the longer waves that the mesh misses, so their shares, and those of the lowest frequencies, depend on the mesh. The four-phonon rates are sampled at random, so the lifetime and share of a mode that is scattered mostly that way can be far off.", "It would be 113% higher without four-phonon scattering, the same with one isotope of each element, and 2% lower by relaxation times, which treat every collision as resisting the flow. The rise without four-phonon scattering is more than those collisions' share suggests, partly since it rests on modes with little other scattering, which are sampled coarsely. Tunnelling between modes gives 19% of it, or 0.14 W/(m K), which is left out of the shares of the heat above. Our own correction for the longest sound waves, which phono3py's mesh samples poorly, gives 5% of the conductivity. In grains of 100 nm, whose walls scatter every phonon, it is 0.67 W/(m K), or 92% as much. Of the heat in those grains, tunnelling aside, half is carried below 69 cm⁻¹ and nine tenths below 115, and the lowest three branches carry 29%. With the bulk crystal's tunnelling, the conductivity within such a grain is 0.83 W/(m K) along a, 0.83 along b and 0.36 along c. Tunnelling isn't calculated again for the mean values without four-phonon scattering, with one isotope of each element and in grains, but is held at 0.14 W/(m K).", "By the fitted force constants, the lowest optical mode at Γ is 31 cm⁻¹, moving the atoms mostly perpendicular to c, with 38% of its kinetic energy on Hg, 32% on Se and 29% on Zn; and the lowest mode of the waves that double the cell, at q = (0, 1/2, 1), is 17 cm⁻¹, moving the atoms mostly perpendicular to c, with 93% of its kinetic energy on Hg. Under 40 cm⁻¹ the fit can be off by tens of cm⁻¹, and can hide a weak instability.", "At 600 K its phonons are strongly damped. Heat then also shifts their frequencies, which is left out, and can change the value by a third or more.", "A separate calculation of its harmonic spectrum, by frozen waves, found no imaginary mode at its own wavevectors."]}, "run_times": {"this_property": ["Drawing of randomly displaced supercells: 1 s on 4 vCPUs (Intel Xeon).", "r²SCAN+rVV10 single point, 151 runs: from 7 s (16 atoms, 12 k-points) to 78 s (32 atoms, 2×2×2 k-mesh) on 4 vCPUs, summing to 62 min.", "r²SCAN+rVV10 single point, 3 runs: from 5 s (32 atoms, 2×2×2 k-mesh) to 7 s (28 atoms, 12 k-points) on 16 vCPUs (AMD EPYC), summing to 18 s.", "r²SCAN DFPT permittivity and Born charges with their ground state (4 atoms, 500 k-points, further k-points of its own for the field's response): 37 s on 4 vCPUs (AMD EPYC 9R45).", "phono3py and FourPhonon, phonon Boltzmann transport with three-phonon scattering and randomly sampled four-phonon processes, after a fit of force constants to given forces (4 atoms, 3,249 three-phonon q-points): 2.5 min on 16 vCPUs (AMD EPYC).", "Together these used 4.9 vCPU-hours."]}}